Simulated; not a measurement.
{"material": "amorphous C₈₂H₁₈ at 2.378 g/cm³", "nominal_atomic_percent": {"C": 82.0, "H": 18.0}, "how_its_cells_were_made": "Learned potentials (NEPs) cooled 6 melts of about 111 atoms (starting temperature 4000 K) at 35 to 560 K/ps, at the stated density. Of several coolings of each, the amorphous one of lowest energy was annealed by the learned potential PET-MAD. The amorphous ones were 5 from NEP89. VASP, in r²SCAN+rVV10 without spin, then relaxed each glass's atoms at 0 K. Springs hindered gas molecules from forming while it was hot. The density is an input. So fast a quench leaves far more dangling bonds than a real film has, and the composition may really crystallise or unmix.", "remarks": ["Some of these results are doubtful; see the notes after them."], "cell": "Number 1 of 5. One cell's values scatter about the glass's.", "atoms_in_the_cell": {"C": 92, "H": 20}, "structure": {"method": "A learned potential's quench, last relaxed in r²SCAN+rVV10 by our DFT code.", "cubic_cell_side_angstrom": 9.228, "positions_angstrom": {"C": [[5.51, 7.51, 5.47], [9.06, 3.53, 8.72], [0.15, 4.71, 0.44], [8.4, 0.81, 3.08], [8.16, 5.52, 7.08], [7.45, 9.19, 2.55], [3.52, 1.94, 8.45], [5.73, 3.78, 3.93], [8.21, 3.08, 5.15], [9.13, 5.14, 4.22], [1.02, 2.69, 8.1], [7.37, 8.25, 7.23], [1.35, 8.06, 2.36], [5.8, 4.19, 0.62], [3.62, 2.12, 4.86], [6.61, 5.92, 3.29], [8.75, 7.86, 6.76], [6.83, 5.76, 6.89], [2.55, 6.0, 7.45], [6.36, 3.39, 6.83], [5.15, 0.06, 2.11], [0.45, 0.17, 5.08], [5.66, 0.75, 8.63], [7.2, 2.08, 4.83], [0.61, 8.75, 6.32], [1.15, 2.18, 3.61], [3.29, 5.95, 0.57], [8.37, 0.12, 4.44], [8.75, 4.16, 7.33], [2.18, 2.28, 9.03], [4.2, 5.14, 2.69], [7.29, 8.3, 3.76], [1.84, 1.11, 0.68], [4.16, 0.6, 1.23], [6.81, 4.66, 3.83], [6.98, 0.35, 6.63], [1.05, 3.87, 7.14], [0.8, 8.24, 1.06], [2.96, 9.22, 6.06], [7.24, 6.1, 0.7], [5.33, 2.23, 6.77], [7.64, 6.88, 3.46], [3.11, 8.01, 5.03], [3.93, 6.29, 6.92], [0.97, 6.99, 3.24], [7.96, 7.24, 0.32], [3.55, 3.95, 7.05], [4.85, 7.05, 7.85], [5.86, 8.27, 4.35], [2.21, 4.59, 7.1], [8.99, 6.4, 3.58], [5.38, 6.03, 2.41], [7.98, 4.98, 0.9], [4.71, 6.53, 0.14], [8.07, 4.33, 4.41], [9.06, 6.57, 6.76], [4.39, 4.07, 3.56], [5.99, 1.06, 7.35], [3.07, 5.19, 1.85], [4.04, 2.66, 7.44], [0.05, 1.91, 2.75], [6.55, 9.17, 0.16], [7.39, 8.31, 8.76], [1.97, 4.2, 2.22], [4.1, 6.98, 5.52], [2.61, 1.23, 5.29], [5.78, 5.73, 0.88], [0.77, 3.93, 1.54], [8.19, 2.75, 0.51], [3.37, 3.14, 3.91], [9.21, 2.77, 1.66], [5.95, 2.54, 4.51], [2.11, 3.23, 3.29], [2.27, 6.04, 8.89], [0.89, 0.22, 0.37], [2.8, 0.75, 1.76], [2.49, 8.83, 2.66], [6.23, 7.15, 6.82], [4.49, 4.91, 6.82], [4.42, 1.1, 9.2], [5.89, 4.67, 6.82], [3.46, 8.54, 3.67], [0.18, 7.1, 0.42], [7.44, 0.8, 5.41], [4.82, 8.79, 3.42], [1.39, 1.22, 4.66], [6.44, 9.2, 1.58], [1.85, 8.74, 6.92], [7.18, 3.76, 1.09], [7.82, 3.16, 6.67], [0.86, 5.95, 0.12], [4.93, 2.02, 5.31]], "H": [[4.7, 7.5, 0.65], [5.66, 4.01, 8.8], [2.4, 3.14, 0.43], [0.26, 0.34, 8.73], [5.01, 3.66, 1.14], [2.14, 7.55, 5.0], [0.59, 1.79, 7.64], [0.84, 6.3, 6.49], [0.87, 4.85, 4.58], [1.81, 6.44, 3.63], [7.85, 1.77, 0.23], [3.9, 0.12, 6.6], [4.51, 8.08, 7.9], [4.03, 6.18, 4.77], [0.01, 2.77, 5.21], [7.08, 3.48, 2.14], [8.07, 2.18, 7.06], [5.03, 7.04, 2.4], [2.02, 8.36, 7.9], [2.89, 1.61, 2.43]]}}, "density": {"method": "It's an input.", "g_per_cm3": 2.38}, "pressure": {"method": "The static pressure at that density, in r²SCAN+rVV10 by our DFT code.", "known_error": "It was within 1.5 GPa of VASP's in 19 films. It depends on the quench, and isn't a prediction of a deposited film's stress.", "gpa": 6.4}, "thermal_conductivity": {"method": "Calculated by the harmonic theory of Allen and Feldman, in r²SCAN+rVV10 without spin, by our plane-wave PAW DFT code. That relaxed the cell's atoms again at its volume, to 0.003 eV/Å, and found its force constants by perturbation theory, at 500 eV and the k-point (¼, ¼, ¼). They were interpolated to 4×4×4 wavevectors. The long-ranged forces of the Born charges are left out in this cell, where the filled and empty levels at that k-point, which may be a defect's, lie within 0.5 eV, and the levels there are smeared by 0.05 eV. A mode's diffusivity sums its couplings to the others by the heat flux, and we gave that sum's delta function a Gaussian's standard deviation of 2.8 meV, which is four spacings of the lower half of the modes. The modes have Bose–Einstein statistics, and the structure is frozen at every temperature. Anharmonicity, the long free paths of sound waves, any electrons' heat and a film's interfaces are left out.", "known_error": "It failed its check, and can read far too low. For 17 films of silicon nitride, silicon and carbon at room temperature, it gave a median 0.7 of the measured value, and 0.4 to 1.0 for eight in ten. It told them apart no better than one constant does. Hydrogenated silicon came out at a third of the measured value, and a bulk diamond-like carbon at under a tenth. Three carbon films read 0.8 to 1.5 at room temperature, and 0.4 to 0.9 at 100 K.", "cautions": ["Some of these results are doubtful; see the notes after them."], "at_300_k_w_per_m_k": 1.73, "along_x_y_and_z_at_300_k_w_per_m_k": [2.16, 1.58, 1.47], "by_temperature_w_per_m_k": {"100 K": 0.426, "150 K": 0.782, "200 K": 1.14, "250 K": 1.46, "300 K": 1.73, "400 K": 2.15, "500 K": 2.44, "600 K": 2.64}, "notes_on_the_results": {"cautions": ["In this cell, halving or doubling the Gaussian changes the value at 100 K by 20%."]}}, "notes_on_the_results": {"remarks": ["1 of the 6 melts ended with crystallites or stacked layers, and is left out."]}, "run_times": ["r²SCAN+rVV10 relaxation, perturbation theory and Allen–Feldman sums in our DFT code (112 atoms): 364 s on 16 vCPUs (AMD EPYC)."]}